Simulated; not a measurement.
{"formula": "MgMnPt2", "space_group": "Cmmm", "property": "Bader charges", "method": {"name": "r²SCAN, with Bader's analysis of the density", "program": "our DFT code", "known_error": "In our tests on over 100 crystals, our DFT code's and VASP's mean charges of an element differed by 0.01 e in the median, and by about 0.3 e at most, in perchlorates, where our DFT code's match a calculation with all the electrons."}, "notes": ["A Bader charge is not an oxidation state: in a salt it's usually smaller, and in an alloy it also counts how the atoms share the space.", "Our own script averages the atoms' charges, and gives any maximum of the density on a bond between two like atoms of a non-metal or metalloid to those atoms.", "Electrons between the atoms, as in an electride, count as an atom's unless the density has a maximum there.", "The values leave out spin–orbit coupling.", "The remaining notes are on the crystal's structure and ground state.", "r²SCAN can give a metal moments that are too large, or that the real one lacks, and can choose the wrong order."], "structure": {"cell": {"a": 5.848, "b": 7.092, "c": 2.914}, "sites": [["Mg", "2a", 0, 0, 0], ["Mn", "2b", 0.5, 0, 0], ["Pt", "4f", 0.25, 0.25, 0.5]], "relaxed_in": "r²SCAN", "starting_structure": "a calculated one from the Alexandria database"}, "values": {"mean_charges_e": {"Mg": 1.63, "Mn": 0.94, "Pt": -1.28}, "mean_basin_volumes_Å3": {"Mg": 5.0, "Mn": 10.6, "Pt": 22.4}}, "ground_state": {"method": "r²SCAN", "program": "our DFT code", "energy_above_hull_meV_per_atom": 20, "magnetic_order": "antiferromagnetic"}, "run_times": {"this_property": ["Our DFT code, r²SCAN single point with Bader charges (8 atoms, 810 k-points, spin-polarised): 56 s on 16 vCPUs (Intel Xeon)."]}}